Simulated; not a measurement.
{"formula": "Y6AsTe5", "space_group": "C2/m", "property": "orbital make-up of the electronic states", "method": {"name": "r²SCAN+rVV10, with Löwdin's projections of the states", "program": "our DFT code", "known_error": "In our tests on 61 crystals, our DFT code and VASP agreed within 0.05 eV on a centre and 1 point on a share nine times in ten, but another choice of orbitals often changes a share by 10 to 60% of itself, and typically moves a centre by 0.1 eV, or by 0.3 for an early metal's d and 0.7 for a metal's p."}, "notes": ["Our DFT code projects the states on free atoms' orbitals, made orthogonal by Löwdin's method, and our own script averages over energy, so counts and shares are approximate.", "A shell's centre is the mean energy of the middle 80% of its filled states, over all its element's atoms, and its marks are the means around their 10% and 90% points. Its count includes its share of the bonds, so a formally empty shell has one too.", "Energies are from the Fermi level, and states are counted down to −17 eV. A shell may have gaps between its marks, so its centre is a mean and needn't be a level. Weight in a distant band can pull a mark far out, and the centre too.", "Densities of states are of both spins, and are converged to about 5%, except beside narrow peaks and in dips. Those at the Fermi level are averaged over about 0.1 eV, so beside a steep edge they take in its tail.", "The rest of the states lies in shells that aren't named, such as most elements' outer s, or in no orbital, as between the atoms. Most metals' empty p shells aren't projected on, so their neighbours' counts and shares take in part of that weight.", "The d shell of Y is wide enough to take in part of the neighbours' states, so its weight in the filled states and at the Fermi level can be too high.", "These states are calculated without spin–orbit coupling, which would split Te 5p."], "structure": {"cell": {"a": 7.461, "b": 12.951, "c": 7.458, "beta": 109.46}, "sites": [["Y", "4i", 0.2257, 0, 0.7636], ["Y", "8j", 0.2287, 0.153, 0.2299], ["As", "2a", 0, 0, 0], ["Te", "2d", 0, 0.5, 0.5], ["Te", "4g", 0, 0.335, 0], ["Te", "4h", 0, 0.1751, 0.5]], "relaxed_in": "r²SCAN+rVV10", "starting_structure": "a calculated one from the Alexandria database"}, "values": {"filled_shells": {"Y 4d": {"electrons_per_atom": 2.2, "centre_eV": null, "lower_mark_eV": null, "upper_mark_eV": -0.3}, "As 4s": {"electrons_per_atom": 1.5, "centre_eV": -11.68, "lower_mark_eV": -11.7, "upper_mark_eV": -11.5}, "As 4p": {"electrons_per_atom": 3.8, "centre_eV": -3.63, "lower_mark_eV": -4.9, "upper_mark_eV": -3.1}, "Te 5s": {"electrons_per_atom": 1.6, "centre_eV": -12.77, "lower_mark_eV": -13.2, "upper_mark_eV": -12.4}, "Te 5p": {"electrons_per_atom": 4.6, "centre_eV": -4.43, "lower_mark_eV": -5.7, "upper_mark_eV": -3.3}}, "states_at_the_fermi_level_per_eV_per_atom": 0.46, "mean_states_per_eV_per_atom_in_ranges_from_the_fermi_level": {"−1.5 to 0 eV": 0.28, "−0.3 to 0 eV": 0.47, "0 to 0.3 eV": 0.39, "0 to 1.5 eV": 0.73}, "shares_at_the_fermi_level_percent": {"Y 4d": 87, "Te 5p": 6, "As 4p": 1, "the rest": 6}, "states_at_the_fermi_level_per_eV_per_atom_of_its_element": {"Y 4d": 0.81, "As 4s": 0.003, "As 4p": 0.033, "Te 5s": 0.005, "Te 5p": 0.066}}, "ground_state": {"method": "r²SCAN+rVV10", "program": "our DFT code", "energy_above_hull_meV_per_atom": 12, "magnetic_order": "none"}, "notes_on_the_results": {"notes": ["Part of Y 4d lies far down, among the s bands, which pull its lower mark down to −9.2 eV, and can pull its centre too, which comes out at −3.27 eV, so neither is given as a value.", "Within 1.5 eV of the Fermi level the density of states, per eV and atom and averaged over about 0.1 eV, is highest (1.21) at the upper end of that range. Within 1.5 eV of the Fermi level it is lowest (0.052) at the lower end of that range."]}, "run_times": {"this_property": ["Our DFT code, r²SCAN+rVV10 single point with density of states (12 atoms, 180 k-points, 1,210-point k-mesh for the density of states): 54 s on 16 vCPUs (AMD EPYC)."]}}